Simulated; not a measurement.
{"material": "amorphous As₃₄Ge₂₉S₃₇", "family": "infrared chalcogenide glasses", "design": {"base": "As", "second": "S", "second_percent": 37, "third": "Ge", "third_percent": 29, "fourth": null, "fourth_percent": 0}, "nominal_atomic_percent": {"As": 34.0, "Ge": 29.0, "S": 37.0}, "method": "One cell of this glass, which learned potentials quenched from the melt and DFT then relaxed. One cell's values scatter about the glass's. The melts were cooled under a load, which was chosen to bring six trial glasses near their measured densities. So fast a quench leaves more disorder than a real glass has, and the composition may really crystallise or unmix. VASP then calculated the cells in r²SCAN+rVV10 at one k-point, without spin. A cell counts as relaxed if no force is over 0.15 eV/Å. A learned potential proposes how the ions follow a strain or a field, and directions in which it slides are pinned. That can leave one cell's modulus a fifth too high. The moduli are Voigt's averages, an upper bound. Neighbours are counted within 0.4 Å of the sum of their covalent radii but not across four-membered rings, and their means are over the atoms. The mean bond length averages each kind of bond's median. The formation energy is from the elements' crystals and molecules, whose runs had their own cutoff and k-meshes, with no correction. The electrons' responses are plain r²SCAN's. The spectrum is of independent electrons on a finer mesh, with the empty bands raised by HSE06's shift. Tauc's line is fitted where α is 100,000 to 400,000 per cm. The index is at 1550 nm, from that spectrum alone. The index leaves out the defects' absorption, below the Tauc gap or under 0.25 eV in r²SCAN. A nearly gapless cell's index can be a fifth from the others'.", "check_against_measurements": {"summary": "Against measurements on chalcogenide films and glasses, this method's mean error, and its root-mean-square error in a change, were: density 3% low and 4% (32 cases, and 1 with no value); Young's modulus 14% low and 20% (32 cases); index 7% high and 11% (18 cases); dielectric constant κ 4% high and 24% (8 cases, and 2 with no value); Tauc gap 22% low and 29% (27 cases). Over amorphous materials of all sorts, they were 1% high and 2% for 50 bond lengths, and 1% high and 13% for 53 coordination numbers. Between like materials the Tauc gap did no better than predicting no change. There were too few cases to judge dielectric constant κ. No formation energy or thermal conductivity was compared.", "properties": {"density": {"bar": "met", "least_change_taken_as_resolved": "10%"}, "Young's modulus": {"bar": "missed, with an error in a change of 20%, against a bar of 13% and 44% for predicting no change", "least_change_taken_as_resolved": "22%"}, "refractive index": {"bar": "missed, with an error in a change of 11%, against a bar of 3.5% and 22% for predicting no change", "least_change_taken_as_resolved": "13%"}, "mean bond length": {"bar": "missed, with an error in a change of 2.7% among films, against a bar of 2% and 22% for predicting no change", "least_change_taken_as_resolved": "4%"}, "mean coordination number": {"bar": "missed, with an error in a change of 13% (15% among films), against a bar of 10% and 69% for predicting no change", "least_change_taken_as_resolved": "17%"}}, "failed": {"Tauc gap, between like materials": "an error in a change of 29%, against a bar of 9% and 24% for predicting no change"}}, "atoms_in_the_cell": {"As": 34, "Ge": 29, "S": 37}, "density_g_per_cm3": 3.794, "youngs_modulus_gpa": 29.157, "mean_coordination": 2.92, "mean_bond_length_angstrom": 2.369, "formation_energy_ev_per_atom": -0.088, "refractive_index": 2.964, "tauc_gap_ev": 1.172, "bulk_modulus_gpa": 20.98, "shear_modulus_gpa": 11.494, "hse06_gap_between_levels_at_gamma_ev": 0.966, "failures": ["It gave no response to a field. Its Born charges missed their sum rule by over 0.1 e an atom, as a stalled run's can, and it is left out."], "structure_from_the_learned_potential": {"cubic_cell_side_angstrom": 13.713, "positions_angstrom": {"As": [[13.682, 4.67, 2.477], [0.438, 11.254, 4.986], [3.336, 5.822, 8.993], [2.725, 13.622, 5.864], [5.834, 12.191, 11.831], [10.145, 7.046, 8.085], [9.702, 8.965, 5.145], [3.642, 5.81, 11.492], [2.412, 12.513, 8.052], [10.639, 7.281, 3.54], [12.147, 13.308, 8.074], [12.462, 6.715, 5.168], [9.126, 5.616, 4.656], [1.311, 3.109, 11.793], [1.316, 5.524, 12.324], [8.359, 10.784, 0.131], [8.367, 7.231, 6.37], [1.041, 2.134, 0.309], [0.662, 10.838, 7.452], [10.909, 0.279, 10.073], [11.239, 4.563, 5.349], [2.178, 3.893, 1.582], [6.003, 10.152, 13.305], [2.907, 11.435, 4.656], [2.345, 2.188, 3.385], [10.778, 3.483, 7.567], [4.039, 9.921, 6.326], [0.101, 2.907, 4.264], [8.245, 12.659, 12.173], [12.549, 3.14, 0.837], [0.899, 0.078, 11.304], [1.26, 2.647, 8.397], [11.599, 8.494, 6.689], [11.538, 1.379, 6.468]], "Ge": [[12.875, 3.741, 8.798], [3.64, 3.837, 4.635], [2.495, 8.155, 9.146], [6.141, 3.186, 9.267], [5.793, 8.356, 9.637], [6.168, 3.05, 2.374], [4.157, 11.214, 2.363], [10.607, 5.228, 11.549], [2.883, 9.145, 1.624], [3.213, 7.298, 3.872], [5.411, 2.399, 0.025], [0.663, 0.38, 8.829], [5.641, 13.575, 0.18], [7.426, 12.456, 1.66], [12.344, 12.882, 11.691], [9.094, 8.908, 9.294], [9.433, 13.105, 3.115], [9.346, 3.023, 0.43], [9.127, 12.309, 9.873], [0.748, 10.902, 13.082], [9.216, 0.692, 6.4], [6.797, 8.272, 11.871], [3.759, 3.286, 11.905], [13.639, 6.556, 10.569], [12.44, 13.01, 1.609], [12.461, 1.536, 2.674], [7.864, 0.093, 8.323], [6.058, 1.692, 5.797], [6.919, 4.752, 11.354]], "S": [[4.489, 3.105, 6.576], [8.785, 12.587, 5.181], [10.007, 5.236, 13.646], [8.829, 5.147, 10.187], [1.778, 8.945, 13.415], [8.957, 8.671, 11.505], [10.272, 1.491, 3.236], [0.662, 11.923, 1.372], [5.76, 1.152, 3.63], [1.99, 8.955, 6.947], [5.385, 6.531, 8.397], [3.684, 13.014, 1.178], [5.318, 4.777, 3.518], [12.117, 3.624, 11.006], [1.535, 8.693, 3.413], [13.572, 5.868, 8.445], [11.063, 11.612, 2.662], [4.443, 1.954, 10.289], [2.344, 5.642, 5.083], [7.915, 1.727, 9.774], [4.027, 7.216, 1.784], [6.661, 6.36, 12.997], [11.65, 7.198, 11.291], [7.134, 9.68, 8.472], [0.562, 13.5, 5.148], [8.177, 3.919, 2.232], [0.665, 8.672, 10.227], [3.977, 9.613, 9.882], [10.383, 10.67, 8.969], [6.23, 11.162, 3.149], [5.86, 13.644, 7.212], [7.36, 2.88, 12.682], [2.055, 11.886, 11.567], [4.875, 8.343, 4.998], [11.426, 0.125, 13.499], [12.447, 10.677, 12.191], [8.068, 2.598, 5.925]]}}, "structure_relaxed_by_dft": {"cubic_cell_side_angstrom": 13.672, "positions_angstrom": {"As": [[13.478, 4.775, 2.427], [0.435, 11.207, 4.99], [3.289, 5.769, 8.975], [2.494, 0.12, 5.895], [5.843, 12.158, 11.777], [10.207, 6.962, 7.977], [9.688, 8.939, 5.111], [3.591, 5.796, 11.487], [2.389, 12.524, 8.034], [10.731, 7.253, 3.515], [12.179, 13.256, 8.063], [12.532, 6.681, 5.185], [9.138, 5.6, 4.566], [1.232, 3.11, 11.768], [1.262, 5.521, 12.329], [8.324, 10.716, 0.099], [8.369, 7.172, 6.326], [1.068, 2.154, 0.356], [0.631, 10.855, 7.489], [10.863, 0.253, 10.016], [11.256, 4.554, 5.272], [2.075, 4.029, 1.605], [5.965, 10.096, 13.249], [2.882, 11.528, 4.701], [2.276, 2.282, 3.351], [10.762, 3.527, 7.497], [4.038, 9.994, 6.345], [0.015, 3.053, 4.247], [8.265, 12.608, 12.137], [12.476, 3.131, 0.774], [0.912, 0.076, 11.39], [1.304, 2.62, 8.223], [11.619, 8.495, 6.64], [11.555, 1.386, 6.475]], "Ge": [[12.885, 3.747, 8.681], [3.636, 3.844, 4.65], [2.519, 8.12, 9.13], [6.152, 3.073, 9.233], [5.826, 8.295, 9.593], [6.11, 3.019, 2.355], [4.08, 11.269, 2.386], [10.559, 5.222, 11.434], [2.871, 9.157, 1.676], [3.228, 7.328, 3.947], [5.341, 2.403, 0.006], [0.683, 0.418, 8.909], [5.628, 13.556, 0.171], [7.398, 12.432, 1.64], [12.298, 12.844, 11.674], [9.166, 8.77, 9.29], [9.398, 13.047, 3.122], [9.319, 2.987, 0.369], [9.142, 12.149, 9.844], [0.758, 10.827, 13.03], [9.226, 0.672, 6.386], [6.771, 8.203, 11.835], [3.674, 3.264, 11.826], [13.605, 6.543, 10.523], [12.441, 13.018, 1.63], [12.377, 1.594, 2.677], [7.852, 13.634, 8.278], [6.062, 1.67, 5.789], [6.891, 4.682, 11.256]], "S": [[4.557, 3.141, 6.582], [8.731, 12.516, 5.18], [9.919, 5.226, 13.523], [8.788, 5.126, 10.061], [1.842, 8.906, 13.389], [8.95, 8.549, 11.52], [10.17, 1.478, 3.249], [0.668, 11.851, 1.361], [5.682, 1.13, 3.639], [2.021, 8.982, 6.953], [5.376, 6.453, 8.396], [3.654, 13.049, 1.144], [5.313, 4.766, 3.497], [12.059, 3.605, 10.876], [1.507, 8.659, 3.44], [13.581, 5.895, 8.381], [11.072, 11.6, 2.706], [4.376, 1.915, 10.233], [2.403, 5.68, 5.182], [7.776, 1.471, 9.873], [4.076, 7.261, 1.866], [6.548, 6.272, 12.929], [11.609, 7.202, 11.223], [7.222, 9.581, 8.437], [0.398, 13.466, 5.095], [8.137, 3.839, 2.202], [0.682, 8.658, 10.21], [4.014, 9.578, 9.859], [10.485, 10.54, 9.042], [6.177, 11.143, 3.104], [5.837, 13.544, 7.15], [7.33, 2.823, 12.625], [2.036, 11.801, 11.478], [4.896, 8.378, 5.09], [11.39, 0.151, 13.486], [12.392, 10.636, 12.154], [8.075, 2.572, 5.9]]}}, "run_times": ["melt and quench on a learned NEP in LAMMPS, and an anneal on PET-MAD-S 1.6, 6 runs (100 atoms): 1,339 to 1,378 s each on 4 vCPUs (AMD EPYC).", "r²SCAN+rVV10 relaxation in VASP, 6 runs (100 atoms): 343 to 1,715 s each on 16 vCPUs (AMD EPYC).", "r²SCAN response to a field in VASP, 4 runs (100 atoms): 1,005 to 1,163 s each on 16 vCPUs (Intel Xeon).", "r²SCAN+rVV10 force constants in VASP, 3 runs (100 atoms): 422 to 661 s each on 16 vCPUs (AMD EPYC, Intel Xeon).", "r²SCAN+rVV10 elastic constants in VASP, 6 runs (100 atoms): 842 to 1,110 s each on 16 vCPUs (AMD EPYC, Intel Xeon).", "HSE06 levels in VASP, 4 runs (100 atoms): 125 to 186 s each on 16 vCPUs (AMD EPYC, Intel Xeon).", "r²SCAN optical spectrum in VASP, 4 runs (100 atoms): 365 to 650 s each on 16 vCPUs (AMD EPYC, Intel Xeon)."]}